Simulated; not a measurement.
{"formula": "Ca3ZnO4", "space_group": "Pmn2_1", "property": "electronic permittivity and Born charges", "method": {"name": "HSE06 perturbation theory, with the ions held, on the structure from r²SCAN", "program": "dft", "known_error": "In our tests of HSE06 on 19 crystals without moments, the electronic permittivity was typically 2% from the measured one, and at worst 35% too low."}, "notes": ["The indices and the reflectance, at normal incidence, hold well below the gap and above the vibrations, and the polarisability is by Clausius and Mossotti's relation. A single permittivity is a mean over directions, and the single index and the reflectance follow from the mean electronic permittivity. The principal indices are listed lowest first, and the birefringence is their spread.", "Tensors have x along a and y in the plane of a and b, and a Born tensor is that of the atom at its site's listed position, with a row for each direction of the field. An element's sites are numbered in the structure's order.", "The structure's stability wasn't tested in HSE06.", "The remaining notes are on the crystal's structure and ground state.", "The gap in r²SCAN is typically 20 to 30% too narrow, by our tests."], "caution": "Some of these results are doubtful; see the notes after them.", "values": {"electronic_permittivity": 3.15, "refractive_index": 1.78, "principal_refractive_indices": [1.765, 1.774, 1.788], "birefringence": 0.022, "reflectance_below_the_gap": 0.078, "electronic_polarisability_Å3_per_formula_unit": 12.0, "electronic_permittivity_tensor": [[3.15, 0, 0], [0, 3.12, 0], [0, 0, 3.2]], "born_charges_e": [{"site": "Ca1", "mean": 2.18, "tensor": [[2.1, 0, 0], [0, 2.13, -0.05], [0, -0.06, 2.31]]}, {"site": "Ca2", "mean": 2.18, "tensor": [[2.12, -0.14, 0.05], [0.03, 2.13, -0.02], [0.06, -0.03, 2.29]]}, {"site": "Zn", "mean": 2.03, "tensor": [[2.04, 0, 0], [0, 1.89, 0.01], [0, 0.01, 2.16]]}, {"site": "O1", "mean": -2.12, "tensor": [[-1.94, 0, 0], [0, -2.2, -0.04], [0, -0.08, -2.23]]}, {"site": "O2", "mean": -2.16, "tensor": [[-2.14, 0, 0], [0, -1.98, 0], [0, 0, -2.36]]}, {"site": "O3", "mean": -2.14, "tensor": [[-2.15, 0.16, -0.04], [0.05, -2.05, 0.02], [-0.08, 0.04, -2.23]]}]}, "structure": {"cell": {"a": 7.629, "b": 6.614, "c": 4.788}, "sites": [["Ca", "2a", 0, 0.145, 0], ["Ca", "4b", 0.2483, 0.3285, 0.5002], ["Zn", "2a", 0, 0.8238, 0.4704], ["O", "2a", 0, 0.1318, 0.5076], ["O", "2a", 0, 0.819, 0.0384], ["O", "4b", 0.2354, 0.6782, 0.5083]], "relaxed_in": "r²SCAN", "starting_structure": "a calculated one from the Alexandria database"}, "ground_state": {"method": "r²SCAN", "program": "dft", "energy_above_hull_meV_per_atom": 122, "magnetic_order": "none"}, "notes_on_the_results": {"notes": ["Those differ slightly, which adds to the error of any difference between the runs, and can by itself fail a check.", "The field's k-mesh was a little too coarse. So HSE06's response is corrected by two thirds of the change that r²SCAN shows from that mesh to a converged one, since HSE06's electronic permittivity changed by about that share in our tests. Uncorrected, the mean electronic permittivity is 3.14.", "The remaining notes are on the crystal's structure and ground state.", "Another structure of this formula, one built by analogy with a form of Ca₃CdO₄, in space group Cmmm, lies 36 meV per atom below the crystal."]}, "run_times": {"this_property": ["HSE06 single point (16 atoms, 12 k-points): 20 s on 16 vCPUs (Intel Xeon).", "HSE06 DFPT permittivity and Born charges with their ground state (16 atoms, 12 k-points): 6.3 min on 16 vCPUs (Intel Xeon).", "r²SCAN DFPT permittivity and Born charges with their ground state (16 atoms, 12 k-points): 2.0 min on 4 vCPUs (Intel Xeon).", "r²SCAN DFPT permittivity and Born charges with their ground state (16 atoms, 54 k-points, further k-points of its own for the field's response): 28 s on 16 vCPUs (Intel Xeon).", "Together these used 2.0 vCPU-hours."]}}